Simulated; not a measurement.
{"formula": "Cs2GaAlSe4", "space_group": "C2", "property": "electric field gradients and quadrupole couplings", "method": {"name": "r²SCAN+rVV10", "program": "dft", "known_error": "In our tests on 74 crystals, 83 quadrupole couplings of various elements lay typically 10% from the measured ones, and within 25% four times in five, though small ones can be far off."}, "notes": ["The gradients are for atoms at rest. Vzz is the tensor's principal value of largest size. A coupling is the size of eQVzz/h, for the isotope's tabulated quadrupole moment Q (Stone, IAEA, INDC(NDS)-0833, 2021). A site's number counts its element's sites in the structure's order.", "The remaining notes are on the crystal's structure and ground state.", "The gap in r²SCAN+rVV10 is typically 20 to 30% too narrow, by our tests."], "values": {"sites": {"Cs1": {"Vzz_1e21_V_per_m2": 5.55, "asymmetry": 0.34, "isotope": "133Cs", "quadrupole_coupling_size_MHz": 0.46, "highest_NQR_line_MHz": 0.098}, "Cs2": {"Vzz_1e21_V_per_m2": 5.5, "asymmetry": 0.39, "isotope": "133Cs", "quadrupole_coupling_size_MHz": 0.456, "highest_NQR_line_MHz": 0.096}, "Ga": {"Vzz_1e21_V_per_m2": -1.03, "asymmetry": 0.01, "isotope": "69Ga", "quadrupole_coupling_size_MHz": 4.27, "highest_NQR_line_MHz": 2.14}, "Al": {"Vzz_1e21_V_per_m2": -0.22, "asymmetry": 0.02, "Vzz_axis": "at 46° to its shortest bond (to Se)", "isotope": "27Al", "quadrupole_coupling_size_MHz": 0.792, "highest_NQR_line_MHz": 0.238}, "Se1": {"Vzz_1e21_V_per_m2": -18.5, "asymmetry": 0.71}, "Se2": {"Vzz_1e21_V_per_m2": -18.6, "asymmetry": 0.64}}}, "structure": {"cell": {"a": 7.607, "b": 12.534, "c": 6.09, "beta": 113.55}, "sites": [["Cs", "2a", 0, 0, 0], ["Cs", "2b", 0, 0.283, 0.5], ["Ga", "2a", 0, 0.6388, 0], ["Al", "2b", 0, 0.6442, 0.5], ["Se", "4c", 0.1876, 0.5361, 0.3503], ["Se", "4c", 0.1865, 0.7476, 0.8455]], "relaxed_in": "r²SCAN+rVV10", "starting_structure": "a calculated one from the Open Quantum Materials Database"}, "ground_state": {"method": "r²SCAN+rVV10", "program": "dft", "energy_above_hull_meV_per_atom": 14, "magnetic_order": "none"}, "notes_on_the_results": {"notes": ["By Löwdin's projections, Al's p orbital along the axis of Vzz holds 0.53 electrons, and the two across it 0.58 each on average. These counts move charge from anions to cations, so they compare only between sites with like neighbours, and to about 0.03 electron. In our tests an imbalance of under 0.2 electron followed the gradient poorly."]}, "run_times": {"this_property": ["r²SCAN+rVV10 single point with electric field gradients (8 atoms, 150 k-points): 61 s on 4 vCPUs (Intel Xeon).", "r²SCAN+rVV10 single point (8 atoms, 150 k-points): 81 s on 4 vCPUs (Intel Xeon).", "Together these used 9.5 vCPU-minutes."]}}